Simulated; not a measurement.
{"formula": "La2CoPtO6", "space_group": "R-3", "property": "band gap", "method": {"name": "HSE06, without phonons or spin–orbit coupling, but for the values that name the coupling", "program": "dft", "known_error": "In our tests on 44 magnetic insulators of 3d metals, HSE06 missed the measured gap, mostly an edge of absorption, by 0.7 eV on average, and was usually too wide."}, "notes": ["Whether the gap is direct is judged in the zone of the magnetic cell, which is twice as large as the crystal's primitive cell and folds its bands.", "Excitations within a partly filled d shell can absorb light far below this gap.", "That is with the moments along c, and is only an estimate, since a magnet's band edges may be other states in the two methods.", "The remaining notes are on the crystal's structure and ground state.", "r²SCAN+U can choose the wrong magnetic order, or give one to a crystal that really has none."], "structure": {"cell": {"a": 5.705, "c": 13.333}, "sites": [["La", "6c", 0, 0, 0.2511], ["Co", "3a", 0, 0, 0], ["Pt", "3b", 0, 0, 0.5], ["O", "18f", 0.0037, 0.4188, 0.2492]], "relaxed_in": "r²SCAN+U (U = 2.3 eV on Co)", "starting_structure": "a calculated one from the Alexandria database"}, "values": {"band_gap_eV": 3.33, "gap_type": "indirect", "least_direct_gap_eV": 3.5, "band_gap_with_spin_orbit_eV": 3.3, "sizes_of_the_largest_moments_within_atomic_spheres_μB": {"Co": 2.58}}, "measured": ["Measured on La2CoPtO6 (monoclinic double perovskite, P21/c): ordered moment 2.8 μB (for Co, 12 K, neutron powder diffraction)."], "ground_state": {"method": "r²SCAN+U", "program": "dft", "energy_above_hull_meV_per_atom": 11, "band_gap_eV": 2.29, "band_gap_with_spin_orbit_eV": 2.26, "magnetic_order": "antiferromagnetic"}, "notes_on_the_results": {"notes": ["The gap with spin–orbit coupling is HSE06's, less the 0.03 eV that the coupling takes from the gap in r²SCAN+U on this structure.", "The remaining notes are on the crystal's structure and ground state.", "The crystal lies 11 meV per atom above another structure of this formula, one from our own calculations in space group P2_1/c."]}, "run_times": {"this_property": ["HSE06 single point with band energies (20 atoms, 32 k-points, bands at 2 k-points, spin-polarised): 2.0 min on 16 vCPUs (AMD EPYC)."]}}